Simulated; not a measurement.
{"formula": "Sc9MgZr2", "space_group": "P4/mmm", "property": "orbital make-up of the electronic states", "method": {"name": "r²SCAN, with Löwdin's projections of the states", "program": "our DFT code", "known_error": "In our tests on 61 crystals, our DFT code and VASP agreed within 0.05 eV on a centre and 1 point on a share nine times in ten, but another choice of orbitals often changes a share by 10 to 60% of itself, and typically moves a centre by 0.1 eV, or by 0.3 for an early metal's d and 0.7 for a metal's p."}, "notes": ["Our DFT code projects the states on free atoms' orbitals, made orthogonal by Löwdin's method, and our own script averages over energy, so counts and shares are approximate.", "A shell's centre is the mean energy of the middle 80% of its filled states, over all its element's atoms, and its marks are the means around their 10% and 90% points. Its count includes its share of the bonds, so a formally empty shell has one too.", "Energies are from the Fermi level, and states are counted down to −17 eV. A shell may have gaps between its marks, so its centre is a mean and needn't be a level. Weight in a distant band can pull a mark far out, and the centre too.", "Densities of states are of both spins, and are converged to about 5%, except beside narrow peaks and in dips. Those at the Fermi level are averaged over about 0.1 eV, so beside a steep edge they take in its tail.", "The rest of the states lies in shells that aren't named, such as most elements' outer s, or in no orbital, as between the atoms. Most metals' empty p shells aren't projected on, so their neighbours' counts and shares take in part of that weight.", "The d shell of Sc is wide enough to take in part of the neighbours' states, so its weight in the filled states and at the Fermi level can be too high.", "The remaining notes are on the crystal's structure and ground state.", "r²SCAN can give a metal moments that are too large, or that the real one lacks, and can choose the wrong order."], "caution": "The crystal's structure or ground state is in some doubt; see the notes after the results.", "structure": {"cell": {"a": 4.647, "c": 13.584}, "sites": [["Sc", "1a", 0, 0, 0], ["Sc", "2e", 0, 0.5, 0.5], ["Sc", "2g", 0, 0, 0.3321], ["Sc", "4i", 0, 0.5, 0.1708], ["Mg", "1c", 0.5, 0.5, 0], ["Zr", "2h", 0.5, 0.5, 0.3341]], "relaxed_in": "r²SCAN", "starting_structure": "a calculated one from the Alexandria database"}, "values": {"filled_shells": {"Sc 3d": {"electrons_per_atom": 1.8, "centre_eV": -0.91, "lower_mark_eV": -2.1, "upper_mark_eV": -0.2}, "Zr 4d": {"electrons_per_atom": 3.4, "centre_eV": -0.93, "lower_mark_eV": -2.1, "upper_mark_eV": -0.2}}, "states_at_the_fermi_level_per_eV_per_atom": 1.12, "mean_states_per_eV_per_atom_in_ranges_from_the_fermi_level": {"−1.5 to 0 eV": 1.21, "−0.3 to 0 eV": 1.21, "0 to 0.3 eV": 1.06, "0 to 1.5 eV": 1.39}, "shares_at_the_fermi_level_percent": {"Sc 3d": 65, "Zr 4d": 18, "the rest": 17}, "states_at_the_fermi_level_per_eV_per_atom_of_its_element": {"Sc 3d": 0.97, "Zr 4d": 1.2}}, "ground_state": {"method": "r²SCAN", "program": "our DFT code", "energy_above_hull_meV_per_atom": 66, "magnetic_order": "ferrimagnetic", "kind_of_order_is_decided_in_this_method": false}, "notes_on_the_results": {"notes": ["Within 1.5 eV of the Fermi level the density of states, per eV and atom and averaged over about 0.1 eV, is highest (1.69) at +1.00 eV. Within 1.5 eV of the Fermi level it is lowest (0.80) at −1.30 eV.", "The remaining notes are on the crystal's structure and ground state.", "The magnetic order is undecided, since the lowest states are too close to rank with confidence."]}, "run_times": {"this_property": ["Our DFT code, r²SCAN single point with density of states, 2 runs (12 atoms, 192 k-points, 980-point k-mesh for the density of states, spin-polarised): 49 to 81 s each on 16 vCPUs (AMD EPYC)."]}}